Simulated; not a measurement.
{"molecule": "Ir(iPr-amd)(C2H4)", "what": "The cross section and rate for the ionisation of (N,N'-diisopropylacetamidinato)(ethylene)iridium by electrons, with its polarisability, in the gas", "formula": "C10H21IrN2", "ligands": {"iPr-amd": "N,N'-diisopropylacetamidinato", "C2H4": "ethylene"}, "about": "Each species is calculated as one molecule in vacuum, in its lowest form found. Molecules are chosen to fill series, and some have never been made.", "series": ["The ions of Ir(C2H4)X, in the gas"], "method": {"structure": "The lowest form found of the neutral, a singlet, from starts that the learned potential OrbMol-v2 proposed. It was relaxed in ωB97X-D3(BJ), in PySCF.", "cross_section": "The binary-encounter-Bethe (BEB) model of Kim and Rudd (Phys. Rev. A 50, 3954), a formula with no fitted constant, on the binding and kinetic energies of Hartree–Fock orbitals from PySCF 2.15.1. Those are in def2-TZVP. The level with the largest share (84%) of the orbital that ωB97X-D3(BJ)'s ion lacks is moved to ωB97M-V's vertical ionisation energy, as is any that lies above that, and the others keep Hartree–Fock's energies, which are often too deep. The rates depend strongly on those levels, so they're rougher than the peak. It's the total over all the ions that a collision gives, but leaves out excitation followed by autoionisation. Orbitals of like energies are listed together. Atoms beyond Ne have that basis uncontracted, and SBKJC core potentials, after Huo and Kim (Chem. Phys. Lett. 319, 576). Ionisation from those cores is left out.", "on_G₀W₀'s_levels": "The same sum, on ωB97X-D3(BJ)'s orbitals in that basis, with their binding energies from PySCF's G₀W₀ (density-fitted, by analytic continuation), and with no level moved. Each estimates a band of the photoelectron spectrum, without spin–orbit coupling, though beyond about 20 eV a real band often breaks up into satellites. Levels that DFT puts deeper than 40 eV only keep DFT's energies, and are marked so. A level's make-up is Löwdin's, in the free atoms' orbitals.", "dipole_and_polarisability": "ωB97M-V without its VV10 term, in PySCF, with all electrons in x2c-TZVPPall and diffuse functions. The polarisability is the electronic part alone, from the dipole in small static fields."}, "checks_against_measurements": ["On 1 measured peak cross section of a transition metal's compound, BEB on Hartree–Fock's levels is off by 0.30 Å² (2.0%), but that is too few to judge. BEB on G₀W₀'s levels is off by 9.7%.", "The rates, and the cross sections away from the peak, aren't checked.", "On 23 measured first photoelectron bands of transition metals' compounds (mostly closed shells), G₀W₀ is off by a mean of 0.25 eV (2.6%) and at most 0.7 eV, which passes the limit of 5% that was set beforehand. Their deeper levels aren't checked.", "On 16 measured polarisabilities (of hydrides, halides, three metallocenes and OsO4), ωB97M-V is off by a mean of 0.31 Å³ (3.6%), which passes the limit of 6% that was set beforehand, as do its trends. It had no case like this one, so this counts as unchecked."], "doubts": ["Some of these results are doubtful; see the notes after them."], "vertical_ionisation_energy_eV": {"ωB97M-V": 6.28, "PBE0-D3(BJ)": 6.17, "r²SCAN-D4": 6.06, "B2GP-PLYP-D3(BJ)": 6.48}, "Hartree–Fock_orbitals_[binding_eV,kinetic_eV,electrons]": [[7.9, 54.4, 2, "moved to the ionisation energy"], [8.1, 51.6, 2], [8.9, 48.6, 2], [9.7, 55.6, 2], [10.0, 49.0, 2], [10.6, 37.7, 2], [12.2, 38.0, 4], [12.6, 37.2, 2], [13.2, 32.5, 4], [13.2, 36.1, 2], [13.5, 33.9, 2], [13.8, 31.5, 2], [14.2, 35.2, 2], [14.5, 28.7, 6], [15.4, 29.4, 4], [15.7, 30.0, 4], [16.4, 27.9, 4], [16.8, 27.0, 4], [18.1, 33.0, 2], [18.6, 31.5, 2], [19.6, 36.8, 2], [21.0, 38.5, 2], [21.2, 33.5, 2], [22.8, 39.8, 2], [25.2, 34.9, 4], [27.2, 39.2, 6], [28.9, 37.7, 2], [31.7, 47.0, 2], [34.7, 49.0, 2], [64.8, 60.0, 6], [112.2, 45.6, 2], [305.7, 435.9, 20], [422.7, 601.8, 4]], "BEB_cross_section_Å²": {"8 eV": 0.466, "10 eV": 1.46, "12 eV": 3.01, "15 eV": 6.34, "20 eV": 14.0, "30 eV": 25.4, "50 eV": 34.9, "70 eV": 37.0, "100 eV": 36.1, "200 eV": 28.7, "500 eV": 16.9, "1000 eV": 10.3}, "its_peak": {"eV": 74, "Å²": 37.1}, "BEB_rate_coefficient_for_Maxwellian_electrons_m³_per_s": {"kT = 2 eV": {"value": 2e-15, "with_the_methods'_highest_and_lowest_ionisation_energies": [1.8e-15, 2.2e-15]}, "kT = 3 eV": {"value": 1.1e-14, "with_the_methods'_highest_and_lowest_ionisation_energies": [1e-14, 1.1e-14]}, "kT = 5 eV": {"value": 5.6e-14, "with_the_methods'_highest_and_lowest_ionisation_energies": [5.5e-14, 5.8e-14]}, "kT = 10 eV": {"value": 2.7e-13, "with_the_methods'_highest_and_lowest_ionisation_energies": [2.6e-13, 2.7e-13]}}, "on_G₀W₀'s_levels": {"G₀W₀_levels_[binding_eV,kinetic_eV,electrons,make-up]": [[6.4, 57.5, 2, "60% Ir 5d, 31% N 2p"], [6.5, 50.8, 2, "78% Ir 5d"], [7.5, 55.1, 2, "84% Ir 5d"], [7.9, 49.9, 2, "52% Ir 5d, 24% C 2p"], [8.7, 47.2, 2, "42% Ir 5d, 35% N 2p"], [9.6, 39.3, 2, "60% C 2p, 22% N 2p"], [11.3, 37.1, 4, "46% C 2p, 24% H 1s"], [11.6, 37.2, 2, "67% C 2p"], [12.1, 30.1, 2, "50% C 2p, 42% H 1s"], [12.4, 35.9, 6, "56% C 2p, 26% H 1s"], [12.8, 32.4, 2, "48% C 2p, 30% H 1s"], [13.0, 36.9, 2, "40% C 2p, 26% H 1s"], [13.6, 29.5, 6, "57% C 2p, 35% H 1s"], [14.3, 30.5, 6, "64% C 2p, 26% H 1s"], [14.6, 30.1, 2, "58% C 2p, 28% H 1s"], [15.2, 28.0, 6, "64% C 2p, 25% H 1s"], [15.4, 28.3, 2, "55% C 2p"], [16.3, 33.7, 2, "56% C 2p"], [16.8, 31.9, 2, "53% C 2p, 26% N 2p"], [17.5, 36.5, 2, "43% C 2p"], [18.7, 34.6, 2, "35% C 2s, 35% H 1s"], [18.8, 39.5, 2, "29% C 2p, 29% H 1s"], [20.2, 40.9, 2, "29% C 2s, 23% N 2p"], [22.3, 35.8, 4, "48% C 2s, 33% H 1s"], [23.5, 40.2, 6, "48% C 2s, 22% H 1s"], [25.0, 38.7, 2, "58% C 2s"], [26.9, 47.6, 2, "35% N 2s, 29% C 2s"], [29.3, 49.7, 2, "41% N 2s, 33% C 2s"], [57.5, 60.6, 4, "99% Ir 5p", "DFT's"], [58.4, 60.2, 2, "98% Ir 5p", "DFT's"], [101.0, 46.7, 2, "97% Ir 5s", "DFT's"], [279.8, 435.5, 20, "99% C 1s", "DFT's"], [392.0, 601.3, 4, "100% N 1s", "DFT's"]], "BEB_cross_section_Å²": {"8 eV": 0.891, "10 eV": 2.82, "12 eV": 5.0, "15 eV": 9.82, "20 eV": 19.2, "30 eV": 32.1, "50 eV": 42.0, "70 eV": 43.7, "100 eV": 42.0, "200 eV": 33.0, "500 eV": 19.2, "1000 eV": 11.6}, "its_peak": {"eV": 70, "Å²": 43.7}, "BEB_rate_coefficient_for_Maxwellian_electrons_m³_per_s": {"kT = 2 eV": 3.3e-15, "kT = 3 eV": 1.7e-14, "kT = 5 eV": 8e-14, "kT = 10 eV": 3.4e-13}, "agreement": "Its first level, at 6.39 eV, is 1% below ωB97M-V's vertical ionisation energy without its spin–orbit shift. Its peak is 18% above that on Hartree–Fock's levels, and its rate at kT = 3 eV is 57% above theirs."}, "in_ωB97M-V": {"dipole_moment_D": 3.08, "mean_polarisability_Å³": 26.7}, "atoms_in_ωB97X-D3(BJ)_Å": "Ir 0.000 0.000 0.000; C 2.577 0.790 2.394; C 3.014 -0.309 1.429; C 4.172 0.151 0.540; N 1.875 -0.695 0.618; C 1.619 -1.908 0.163; C 2.432 -3.147 0.408; N 0.487 -1.861 -0.541; C -0.344 -3.009 -0.858; C -1.175 -2.726 -2.107; C -1.216 -3.420 0.332; H 2.238 1.674 1.828; H 3.408 1.096 3.048; H 1.740 0.447 3.021; H 3.352 -1.174 2.031; H 3.850 1.003 -0.080; H 5.040 0.463 1.144; H 4.494 -0.654 -0.139; H 2.039 -3.689 1.283; H 2.385 -3.820 -0.459; H 3.482 -2.895 0.602; H 0.338 -3.846 -1.095; H -1.910 -1.932 -1.915; H -1.721 -3.629 -2.420; H -0.527 -2.399 -2.935; H -0.596 -3.692 1.200; H -1.862 -2.582 0.633; H -1.851 -4.284 0.078; C -2.059 0.241 -0.169; C -1.391 0.789 -1.310; H -2.456 0.931 0.591; H -2.647 -0.681 -0.247; H -1.286 1.883 -1.387; H -1.429 0.296 -2.289", "notes_on_the_results": {"doubts": ["In B2GP-PLYP-D3(BJ), Ir(iPr-amd)(C2H4)⁺ at the neutral's structure slid away from the electronic state that it started in."]}, "run_times": ["ωB97X-D3(BJ) relaxations of a neutral species, with its vibrations, and its single points in four functionals and with spin–orbit coupling, and its ions at that structure, its Hartree–Fock orbitals and its dipole in small fields, in PySCF (34 atoms): 3,621 s on 16 vCPUs (Intel Xeon).", "ωB97X-D3(BJ) single points of a neutral and its cation, with the neutral's Hartree–Fock orbitals and G0W0 levels, in PySCF (34 atoms): 725 s on 32 vCPUs (AMD EPYC)."]}